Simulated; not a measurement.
{"material": "amorphous Hf₇₄La₁₇Si₉ oxynitride with 30% N", "nominal_atomic_percent": {"Hf": 27.77, "La": 6.38, "N": 18.74, "O": 43.74, "Si": 3.38}, "how_its_cells_were_made": "The learned potential PET-MAD-S 1.6 cooled 6 melts of about 100 atoms (starting temperature 4300 to 4500 K) at 95 to 99 K/ps, with its pressure corrected to DFT's, to 45% of their starting temperature, and then to 300 K in a few ps. VASP, in r²SCAN+rVV10 without spin, then relaxed each glass's atoms and volume at 0 K. Springs kept the hot anions from pairing. So fast a quench leaves more disorder than a real glass has, and the composition may really crystallise or unmix.", "cell": "Number 2 of 6. One cell's values scatter about the glass's.", "atoms_in_the_cell": {"Hf": 27, "La": 6, "N": 18, "O": 42, "Si": 3}, "structure": {"method": "A learned potential's quench, last relaxed in r²SCAN+rVV10 by our DFT code.", "cubic_cell_side_angstrom": 10.845, "positions_angstrom": {"Hf": [[2.9, 9.48, 7.02], [1.0, 2.85, 7.26], [0.75, 6.13, 7.33], [3.33, 9.8, 1.46], [8.34, 10.56, 9.53], [5.65, 4.04, 1.23], [3.63, 6.81, 0.53], [10.42, 10.2, 1.77], [10.01, 2.42, 4.27], [0.86, 4.12, 2.14], [3.79, 6.44, 7.88], [6.12, 3.18, 5.03], [10.5, 10.71, 7.23], [0.95, 7.31, 2.32], [8.56, 5.69, 2.34], [9.77, 6.74, 10.58], [6.79, 6.2, 9.5], [1.06, 8.58, 9.49], [8.36, 8.27, 4.39], [5.8, 0.94, 0.39], [1.54, 4.72, 9.89], [8.53, 8.1, 7.48], [7.05, 8.47, 1.28], [3.96, 1.79, 3.41], [2.63, 4.37, 4.85], [5.21, 9.3, 9.27], [7.54, 0.49, 3.4]], "La": [[4.84, 3.34, 8.69], [4.81, 7.46, 3.75], [8.5, 2.89, 7.62], [2.03, 1.22, 10.12], [6.35, 10.79, 6.49], [9.07, 2.69, 0.54]], "N": [[10.11, 5.2, 1.0], [0.58, 6.53, 9.39], [10.76, 8.31, 0.71], [9.77, 4.44, 3.76], [7.06, 9.15, 8.27], [5.76, 5.63, 7.69], [0.01, 4.27, 8.12], [6.75, 9.93, 10.7], [4.68, 2.63, 0.1], [7.81, 6.81, 0.45], [2.85, 7.96, 2.32], [7.39, 7.21, 5.86], [3.45, 5.47, 9.65], [1.99, 7.8, 7.68], [9.83, 7.1, 3.41], [2.52, 5.17, 6.75], [1.31, 5.69, 3.77], [9.95, 9.25, 8.7]], "O": [[0.72, 9.23, 3.43], [5.37, 5.35, 5.02], [7.29, 1.4, 1.69], [9.64, 0.32, 0.22], [7.52, 4.45, 5.97], [10.22, 1.8, 6.22], [7.47, 1.64, 9.79], [6.25, 2.34, 6.94], [1.5, 10.64, 1.07], [7.97, 2.19, 4.58], [4.54, 8.29, 7.45], [7.58, 4.05, 1.81], [10.67, 2.4, 2.32], [5.09, 8.53, 1.61], [4.74, 0.4, 2.09], [3.98, 2.85, 5.23], [4.17, 10.66, 10.52], [2.62, 0.19, 3.51], [5.23, 7.4, 10.0], [5.71, 1.14, 4.47], [1.1, 3.19, 5.18], [5.41, 3.23, 3.04], [9.29, 9.31, 5.95], [1.88, 5.75, 1.0], [4.8, 5.75, 1.76], [7.12, 7.17, 3.02], [10.27, 6.34, 5.91], [8.42, 9.5, 2.35], [2.48, 2.97, 8.66], [8.61, 6.43, 8.68], [8.5, 0.54, 7.61], [3.09, 8.97, 5.0], [1.62, 10.3, 8.41], [1.26, 10.45, 5.81], [1.1, 3.19, 0.26], [6.61, 4.38, 10.15], [9.59, 0.5, 3.5], [2.87, 8.56, 10.5], [0.11, 1.47, 8.53], [6.8, 9.66, 4.34], [4.42, 10.73, 7.84], [2.63, 3.3, 2.91]], "Si": [[6.55, 5.78, 6.18], [10.5, 5.85, 4.36], [1.86, 9.89, 4.37]]}}, "density": {"method": "The volume that VASP's r²SCAN+rVV10 gave after the learned potential's quench.", "known_error": "It was 4% from the measured density (root mean square) in 45 oxide glasses and dense films.", "g_per_cm3": 8.67}, "thermal_conductivity": {"method": "Calculated by the harmonic theory of Allen and Feldman, in r²SCAN+rVV10 without spin, by our plane-wave PAW DFT code. That relaxed the cell's atoms again at its volume, to 0.003 eV/Å, and found its force constants by perturbation theory, at 500 eV and Γ. They were interpolated to 4×4×4 wavevectors, with the long-ranged forces of the Born charges. A mode's diffusivity sums its couplings to the others by the heat flux, and we gave that sum's delta function a Gaussian's standard deviation of 1.2 meV, which is four spacings of the lower half of the modes. The modes have Bose–Einstein statistics, and the structure is frozen at every temperature. Anharmonicity, the long free paths of sound waves, any electrons' heat and a film's interfaces are left out.", "known_error": "It usually reads low, and it failed its check on films. For about 55 bulk oxide glasses at room temperature, it gave a median 0.8 of the measured value, and 0.65 to 1.1 for eight in ten. About a quarter of those were measured as diffusivities, which we multiplied by our own heat capacities. For 19 oxide and nitride films the median was 0.8 too, but that range was 0.5 to 1.6, and it predicted the changes between one laboratory's films no better than assuming none. In–Zn and In–Ga–Zn oxides read 0.45 to 0.75, and no oxide of Hf or Zr could be checked. Other temperatures are nearly unchecked, and the cold values can be much lower still, as Si₃N₄'s was at 100 K.", "at_300_k_w_per_m_k": 0.729, "along_x_y_and_z_at_300_k_w_per_m_k": [0.737, 0.703, 0.748], "by_temperature_w_per_m_k": {"100 K": 0.379, "150 K": 0.508, "200 K": 0.606, "250 K": 0.678, "300 K": 0.729, "400 K": 0.794, "500 K": 0.83, "600 K": 0.852}}, "dielectric_response": {"method": "Perturbation theory in r²SCAN+rVV10 by our DFT code, on a shifted 2×2×2 mesh, with the ions' part from the harmonic modes at Γ. One soft mode can dominate that part in a cell.", "known_error": "These weren't themselves checked against measurements. In 356 oxide cells both constants were a median 2% above those of a method in VASP, whose static constant erred by about 25% against measured oxides. That one was 1.6 to 1.8 times too high for five of nine films with much La or Zr, and only 0.4 to 0.6 of the four highest measured constants, those of Nb₂O₅, SrTa₂O₆, LaLuO₃ and a bismuth borate.", "electronic_dielectric_constant": 5.05, "static_dielectric_constant": 21.7, "mean_born_charges_e": {"Hf": 4.71, "La": 4.34, "N": -3.11, "O": -2.56, "Si": 3.44}}, "run_times": ["r²SCAN+rVV10 relaxation, perturbation theory with a field and Allen–Feldman sums in our DFT code (96 atoms): 788 s on 16 vCPUs (AMD EPYC)."]}